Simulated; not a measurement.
{"formula": "LiCrF4", "space_group": "P2_1/c", "property": "electric field gradients and quadrupole couplings", "method": {"name": "r²SCAN+U (U = 1 eV on Cr)", "program": "dft", "known_error": "In our tests on 74 crystals, none a known magnet or with a U, 83 quadrupole couplings lay typically 10% from the measured ones, but small ones can be far off, and in four salts with nearly degenerate d orbitals Fe's Mössbauer splittings were mostly 1.6 to 3 times too large."}, "notes": ["The gradients are for atoms at rest. Vzz is the tensor's principal value of largest size. A coupling is the size of eQVzz/h, for the isotope's tabulated quadrupole moment Q (Stone, IAEA, INDC(NDS)-0833, 2021). A site's number counts its element's sites in the structure's order.", "The gradients are those of the magnetic state, whose order, uneven filling of the orbitals or slight distortion can give a site a gradient or an asymmetry that the structure's symmetry forbids. Where it makes a site's atoms differ, the largest is given. An NQR line leaves out the hyperfine field of that order, which would split it.", "The remaining notes are on the crystal's structure and ground state.", "In our tests on five chlorides and bromides, the gap in r²SCAN with a U was up to 1.5 eV too narrow. We have tested no fluoride, whose gap may be several eV too narrow.", "r²SCAN+U can choose the wrong magnetic order, or give one to a crystal that really has none."], "values": {"sites": {"Li": {"Vzz_1e21_V_per_m2": 0.134, "asymmetry": 0.4, "Vzz_axis": "towards a neighbouring F", "isotope": "7Li", "quadrupole_coupling_size_MHz": 0.129, "highest_NQR_line_MHz": 0.066}, "Cr": {"Vzz_1e21_V_per_m2": -6.07, "asymmetry": 0.13, "isotope": "53Cr", "quadrupole_coupling_size_MHz": 22.0, "highest_NQR_line_MHz": 11.0}, "F1": {"Vzz_1e21_V_per_m2": 8.86, "asymmetry": 0.44}, "F2": {"Vzz_1e21_V_per_m2": 10.6, "asymmetry": 0.55}}}, "structure": {"cell": {"a": 5.517, "b": 4.577, "c": 5.481, "beta": 113.95}, "sites": [["Li", "2a", 0, 0, 0], ["Cr", "2d", 0.5, 0, 0.5], ["F", "4e", 0.1739, 0.1969, 0.3588], ["F", "4e", 0.3558, 0.7211, 0.6706]], "relaxed_in": "r²SCAN+U (U = 1 eV on Cr)", "starting_structure": "a calculated one from the Alexandria database"}, "ground_state": {"method": "r²SCAN+U", "program": "dft", "energy_above_hull_meV_per_atom": 6, "magnetic_order": "antiferromagnetic"}, "notes_on_the_results": {"notes": ["The remaining notes are on the crystal's structure and ground state.", "The crystal lies 6 meV per atom above another structure of this formula, one built by analogy with a form of NaCrF₄, in space group P2_1/c too but with its atoms arranged differently."]}, "run_times": {"this_property": ["r²SCAN+U single point with electric field gradients (12 atoms, 288 k-points, spin-polarised): 21 s on 16 vCPUs (AMD EPYC)."]}}